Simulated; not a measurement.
{"material": "La₀.₅Y₀.₅Ga₀.₅In₀.₅O₃/YScO₃ on YScO₃(001)", "family": "junctions of perovskite oxides", "design": {"substrate": "YScO3", "face": "001", "first": "La0.5Y0.5Ga0.5In0.5O3", "second": "YScO3"}, "junction": "La₀.₅Y₀.₅Ga₀.₅In₀.₅O₃/YScO₃ on YScO₃(001)", "structure": "perovskite", "substrate": "YScO₃", "face": "(001)", "method": {"program": "dft", "version": "0.2.0 for most permittivities and relaxations of superlattices", "settings": "PAW at 520 eV. Each layer is relaxed in r²SCAN as a strained bulk crystal. Its band edges are those of a dielectric-dependent hybrid, which is PBE0 with its share of exact exchange set once to the inverse of the layer's electronic permittivity in r²SCAN. r²SCAN adds the shifts from a finer k-mesh and from spin–orbit coupling. The potentials at the atoms of an r²SCAN superlattice line up the two layers, whose middles are held while the interfaces relax, and the barriers are the mean of its two interfaces'."}, "check_against_measurements": {"summary": "The barrier for holes was compared with five measured junctions (Schafranek et al., 2011; Treske et al., 2015; Baniecki et al., 2017; Kim et al., 2019; Hoffmann et al., 2026), which are too few for a verdict. Two of the five are photoemission values that their authors think 0.3 and 0.4 eV too small, and two more junctions were left out since laboratories disagree. Its mean error was 0.58 eV in a value, more than the measured values' mean size of 0.34 eV, and 0.43 eV in a change between two junctions, which beats predicting no change (0.73 eV) only through one of the five. Two barriers calculated as 1.1 eV were measured as 0.16 and 0.30 eV, and one calculated as −0.54 eV as 0.15 eV. HSE06, which hadn't been chosen beforehand, did better on the same five, with 0.37 eV in a value and 0.16 eV in a change. The barrier for electrons did worse than predicting no change, with a mean error of 1.2 eV on six junctions, whose values were derived from valence offsets and gaps, or from tunnelling fits that their authors call underestimates (Kim et al., 2017 and 2019; Cho et al., 2021). Alloys and the gaps are unchecked.", "properties": {"barrier for holes": {"bar": "missed, with too few cases, an error in a change of 0.43 eV, against a bar of 0.35 and 0.73 for predicting no change, and an error in a value of 0.58 eV, against a bar of 0.17", "least_change_taken_as_resolved": "0.75 eV"}}, "failed": {"barrier for electrons": "an error in a change of 0.83 eV, against a bar of 0.13 and 0.27 for predicting no change"}}, "warnings": "An alloy is one small ordered cell, the interfaces are undoped, and the atoms don't vibrate. Whether a layer could be grown, or would relax its strain, separate or take another structure, is untested. Each bulk layer keeps a centre of inversion, so a ferroelectric is calculated unpolarised. The superlattice's free planes can polarise. In five junctions with a titanate, barring their moves in the plane changed the r²SCAN line-up by up to 0.05 eV. Relaxed in the DFT code's r²SCAN, eleven alloys' lattice constants lay from 0.1% below to 0.8% above the interpolated ones, so an alloy's strains can be out by that much. Two B cations in equal amounts are in rock-salt order, whose gap may be far from a random alloy's. The layers share an AO plane at one interface and a BO₂ plane at the other, and the barriers are the mean of the two. Those planes leave no charge even where the cations' valences differ, so any electron gas is left out.", "definitions": "The barrier for electrons is the second layer's conduction edge less the first's, and that for holes is the first's valence edge less the second's. Of the four methods, the last is the result, and the only one that the check against measurements speaks of. The substrate only sets the lattice in the plane. Strain is positive under tension, against a lattice that in an alloy is interpolated linearly between calculated ones.", "barriers_from_the_first_layer_into_the_second_eV": {"r²SCAN": {"electrons": 0.945, "holes": -0.021}, "HSE06": {"electrons": 1.299, "holes": -0.018}, "dielectric-dependent hybrid": {"electrons": 1.317, "holes": -0.005}, "that hybrid with spin–orbit coupling": {"electrons": 1.314, "holes": -0.007}}, "calculated_alignment": "between straddling and staggered, as one barrier is under 0.1 eV", "layers": [{"material": "La₀.₅Y₀.₅Ga₀.₅In₀.₅O₃", "is_an_ordered_model_of_an_alloy": true, "strains_along_the_cell_vectors_in_the_plane_percent": [-0.45, -0.45], "principal_strains_in_the_plane_percent": [-0.45, -0.45], "strain_along_the_growth_percent": 0.99, "mean_bonds_A": {"In–O": 2.155, "Ga–O": 1.996}, "mean_B_O_B_angles_degrees": {"in the plane": 145.8, "across the plane": 144.2}, "electronic_permittivity_r2scan": 4.39, "share_of_exact_exchange": 0.228, "orbitals_of_the_edges_r2scan": {"valence": {"O 2p": 0.946, "In 4d": 0.027, "Ga 3d": 0.016}, "conduction": {"O 2s": 0.271, "O 2p": 0.141, "In 5s": 0.229, "Ga 4s": 0.138, "La 5s": 0.011, "La 6s": 0.112, "La 4f": 0.008, "Y 4s": 0.006, "Y 5s": 0.08}}, "gap_eV": {"r²SCAN": 3.994, "HSE06": 4.891, "dielectric-dependent hybrid": 5.41, "that hybrid with spin–orbit coupling": 5.411}, "structure_before_relaxing_A": {"symbols": ["O", "O", "O", "O", "O", "O", "O", "O", "O", "O", "O", "O", "In", "Ga", "Ga", "In", "La", "Y", "La", "Y"], "cell": [[5.574, 0.0, 0.0], [0.0, 5.574, 0.0], [0.0, 0.0, 7.940291]], "positions": [[1.25415, 1.53285, -0.198487], [4.04115, 1.25415, 0.198487], [1.53285, 4.31985, -0.198487], [4.31985, 4.04115, 0.198487], [0.278729, 0.0, 1.985073], [2.508271, 2.787, 1.985073], [1.25415, 1.53285, 4.168633], [4.04115, 1.25415, 3.771659], [1.53285, 4.31985, 4.168633], [4.31985, 4.04115, 3.771659], [-0.278729, 0.0, 5.955219], [3.065729, 2.787, 5.955219], [0.0, 0.0, 0.0], [2.787, 2.787, 0.0], [0.0, 0.0, 3.970146], [2.787, 2.787, 3.970146], [2.787, 0.0, 1.985073], [0.0, 2.787, 1.985073], [2.787, 0.0, 5.955219], [0.0, 2.787, 5.955219]]}, "structure_after_relaxing_A": {"symbols": ["O", "O", "O", "O", "O", "O", "O", "O", "O", "O", "O", "O", "In", "Ga", "Ga", "In", "La", "Y", "La", "Y"], "cell": [[5.574, 0.0, 0.0], [0.0, 5.574, 0.0], [-0.12311, 0.037632, 7.997176]], "positions": [[1.064564, 1.75983, 7.476804], [3.862786, 1.214397, 0.456701], [1.588104, 4.397234, 7.540474], [4.386326, 3.851801, 0.520372], [0.486877, 0.287924, 2.082515], [2.067476, 2.929975, 1.91802], [0.951773, 1.677365, 4.473818], [3.932215, 1.105518, 3.582251], [1.518675, 4.506113, 4.414925], [4.499117, 3.934267, 3.523358], [4.964013, -0.250293, 5.91466], [3.383414, 2.681656, 6.079155], [-0.0, -0.0, 0.0], [2.787, 2.787, -0.0], [-0.061555, 0.018816, 3.998588], [2.725445, 2.805816, 3.998588], [2.807742, -0.251774, 1.990812], [-0.140011, 2.497404, 2.036159], [2.643148, 0.289405, 6.006364], [0.016901, 3.114227, 5.961016]]}}, {"material": "YScO₃", "is_an_ordered_model_of_an_alloy": false, "strains_along_the_cell_vectors_in_the_plane_percent": [0.0, 0.0], "principal_strains_in_the_plane_percent": [0.0, 0.0], "strain_along_the_growth_percent": 0.3, "mean_bonds_A": {"Sc–O": 2.1}, "mean_B_O_B_angles_degrees": {"in the plane": 141.5, "across the plane": 136.8}, "electronic_permittivity_r2scan": 4.35, "share_of_exact_exchange": 0.23, "orbitals_of_the_edges_r2scan": {"valence": {"O 2p": 0.987, "Y 4d": 0.008}, "conduction": {"O 2p": 0.058, "Sc 3d": 0.831, "Y 4d": 0.11}}, "gap_eV": {"r²SCAN": 4.918, "HSE06": 6.171, "dielectric-dependent hybrid": 6.722, "that hybrid with spin–orbit coupling": 6.718}, "structure_before_relaxing_A": {"symbols": ["O", "O", "O", "O", "O", "O", "O", "O", "O", "O", "O", "O", "Sc", "Sc", "Sc", "Sc", "Y", "Y", "Y", "Y"], "cell": [[5.574, 0.0, 0.0], [0.0, 5.574, 0.0], [0.0, 0.0, 7.883]], "positions": [[1.25415, 1.53285, -0.197071], [4.04115, 1.25415, 0.197071], [1.53285, 4.31985, -0.197071], [4.31985, 4.04115, 0.197071], [0.278706, 0.0, 1.97075], [2.508294, 2.787, 1.97075], [1.25415, 1.53285, 4.138571], [4.04115, 1.25415, 3.744429], [1.53285, 4.31985, 4.138571], [4.31985, 4.04115, 3.744429], [-0.278706, 0.0, 5.91225], [3.065706, 2.787, 5.91225], [0.0, 0.0, 0.0], [2.787, 2.787, 0.0], [0.0, 0.0, 3.9415], [2.787, 2.787, 3.9415], [2.787, 0.0, 1.97075], [0.0, 2.787, 1.97075], [2.787, 0.0, 5.91225], [0.0, 2.787, 5.91225]]}, "structure_after_relaxing_A": {"symbols": ["O", "O", "O", "O", "O", "O", "O", "O", "O", "O", "O", "O", "Sc", "Sc", "Sc", "Sc", "Y", "Y", "Y", "Y"], "cell": [[5.574, 0.0, 0.0], [0.0, 5.574, 0.0], [0.0, 0.0, 7.906434]], "positions": [[1.086881, 1.703846, 7.373355], [3.873881, 1.083154, 0.53308], [1.700119, 4.490846, 7.373355], [4.487119, 3.870154, 0.53308], [0.717522, 0.310074, 1.976609], [2.069478, 3.097074, 1.976609], [1.086881, 1.703846, 4.486297], [3.873881, 1.083154, 3.420137], [1.700119, 4.490846, 4.486297], [4.487119, 3.870154, 3.420137], [4.856478, -0.310074, 5.929826], [3.504522, 2.476926, 5.929826], [0.0, 0.0, 0.0], [2.787, 2.787, 0.0], [-0.0, 0.0, 3.953217], [2.787, 2.787, 3.953217], [2.878202, -0.311174, 1.976609], [-0.091202, 2.475826, 1.976609], [2.695798, 0.311174, 5.929826], [0.091202, 3.098174, 5.929826]]}}], "superlattice": {"thicknesses_A": {"La₀.₅Y₀.₅Ga₀.₅In₀.₅O₃": 22.0, "YScO₃": 25.7}, "atoms_held": [1, 3, 6, 8, 11, 14, 17, 20, 23, 26, 29, 31, 34, 36, 39, 42, 45, 48, 51, 53, 56, 59, 63, 66, 70, 73, 76, 79, 82, 85, 89, 92, 95, 98, 102, 105, 108, 111, 115, 118], "structure_before_relaxing_A": {"symbols": ["O", "O", "O", "O", "O", "O", "O", "O", "O", "O", "O", "O", "O", "O", "O", "O", "O", "O", "O", "O", "O", "O", "O", "O", "O", "O", "O", "O", "O", "O", "O", "O", "O", "In", "In", "In", "Ga", "Ga", "Ga", "Ga", "Ga", "In", "In", "In", "La", "La", "La", "Y", "Y", "Y", "La", "La", "Y", "Y", "Y", "O", "O", "O", "O", "O", "O", "O", "O", "O", "O", "O", "O", "O", "O", "O", "O", "O", "O", "O", "O", "O", "O", "O", "O", "O", "O", "O", "O", "O", "O", "O", "O", "O", "O", "O", "O", "O", "O", "O", "Sc", "Sc", "Sc", "Sc", "Sc", "Sc", "Sc", "Sc", "Sc", "Sc", "Sc", "Sc", "Sc", "Y", "Y", "Y", "Y", "Y", "Y", "Y", "Y", "Y", "Y", "Y", "Y", "Y"], "cell": [[5.574, 0.0, 0.0], [0.0, 5.574, 0.0], [-0.338552, 0.103488, 47.688144]], "positions": [[0.849121, 1.825686, 47.167773], [1.064564, 1.75983, 7.476804], [0.941454, 1.797462, 15.47398], [3.739676, 1.252029, 8.453877], [3.616566, 1.289661, 16.451053], [1.372662, 4.46309, 47.231443], [1.588104, 4.397234, 7.540474], [1.464994, 4.434866, 15.53765], [4.263216, 3.889433, 8.517548], [4.140106, 3.927065, 16.514724], [0.486877, 0.287924, 2.082515], [0.363767, 0.325556, 10.079691], [0.240657, 0.363188, 18.076867], [2.067476, 2.929975, 1.91802], [1.944366, 2.967607, 9.915196], [1.821256, 3.005239, 17.912372], [0.951773, 1.677365, 4.473818], [0.828663, 1.714997, 12.470994], [0.705553, 1.752629, 20.46817], [3.932215, 1.105518, 3.582251], [3.809105, 1.14315, 11.579427], [3.685995, 1.180782, 19.576603], [1.518675, 4.506113, 4.414925], [1.395565, 4.543745, 12.412101], [1.272455, 4.581377, 20.409277], [4.499117, 3.934267, 3.523358], [4.376007, 3.971899, 11.520534], [4.252897, 4.009531, 19.51771], [4.964013, 5.323707, 5.91466], [4.840903, 5.361339, 13.911836], [3.383414, 2.681656, 6.079155], [3.260304, 2.719288, 14.076331], [3.137194, 2.75692, 22.073507], [-0.0, 0.0, 0.0], [5.45089, 0.037632, 7.997176], [5.32778, 0.075264, 15.994352], [2.66389, 2.824632, 7.997176], [2.54078, 2.862264, 15.994352], [5.512445, 0.018816, 3.998588], [5.389335, 0.056448, 11.995764], [5.266225, 0.09408, 19.99294], [2.725445, 2.805816, 3.998588], [2.602335, 2.843448, 11.995764], [2.479225, 2.88108, 19.99294], [2.807742, 5.322226, 1.990812], [2.684632, 5.359858, 9.987988], [2.561522, 5.39749, 17.985164], [5.433989, 2.497404, 2.036159], [5.310879, 2.535036, 10.033335], [5.187769, 2.572668, 18.030511], [2.643148, 0.289405, 6.006364], [2.520038, 0.327037, 14.00354], [0.016901, 3.114227, 5.961016], [5.467791, 3.151859, 13.958192], [5.344681, 3.189491, 21.955368], [0.748329, 1.807334, 23.435763], [0.748328, 1.807334, 31.342197], [0.748329, 1.807334, 39.248631], [3.535329, 1.186642, 24.501922], [3.535329, 1.186642, 32.408356], [3.535328, 1.186642, 40.31479], [3.873881, 1.083154, 0.53308], [1.361566, 4.594334, 23.435763], [1.361566, 4.594334, 31.342197], [1.361566, 4.594334, 39.248631], [4.148567, 3.973642, 24.501922], [4.148567, 3.973642, 32.408356], [4.148567, 3.973642, 40.31479], [4.487119, 3.870154, 0.53308], [0.378969, 0.413562, 25.945451], [0.378969, 0.413562, 33.851885], [0.378969, 0.413562, 41.758319], [1.730926, 3.200562, 25.945451], [1.730926, 3.200562, 33.851885], [1.730926, 3.200562, 41.758319], [0.748329, 1.807334, 28.455139], [0.748328, 1.807334, 36.361573], [0.748329, 1.807334, 44.268007], [3.535328, 1.186642, 27.388979], [3.535328, 1.186642, 35.295413], [3.535328, 1.186642, 43.201847], [1.361566, 4.594334, 28.455139], [1.361566, 4.594334, 36.361573], [1.361566, 4.594334, 44.268007], [4.148567, 3.973642, 27.388979], [4.148567, 3.973642, 35.295413], [4.148567, 3.973642, 43.201847], [4.517926, 5.367414, 21.992234], [4.517926, 5.367414, 29.898668], [4.517926, 5.367414, 37.805102], [4.517926, 5.367414, 45.711536], [3.16597, 2.580414, 29.898668], [3.16597, 2.580414, 37.805102], [3.16597, 2.580414, 45.711536], [5.235448, 0.103488, 23.968842], [5.235448, 0.103488, 31.875276], [5.235448, 0.103488, 39.78171], [2.448447, 2.890488, 23.968842], [2.448448, 2.890488, 31.875276], [2.448447, 2.890488, 39.78171], [2.787, 2.787, -0.0], [5.235447, 0.103488, 27.922059], [5.235447, 0.103488, 35.828493], [5.235448, 0.103488, 43.734927], [2.448447, 2.890488, 27.922059], [2.448448, 2.890488, 35.828493], [2.448448, 2.890488, 43.734927], [2.53965, 5.366314, 25.945451], [2.53965, 5.366314, 33.851885], [2.53965, 5.366314, 41.758319], [5.144245, 2.579314, 25.945451], [5.144245, 2.579314, 33.851885], [5.144246, 2.579314, 41.758319], [2.357246, 0.414662, 21.992234], [2.357246, 0.414662, 29.898668], [2.357246, 0.414662, 37.805102], [2.357246, 0.414662, 45.711536], [5.32665, 3.201662, 29.898668], [-0.247351, 3.201662, 37.805102], [-0.247351, 3.201662, 45.711536]]}, "structure_after_relaxing_A": {"symbols": ["O", "O", "O", "O", "O", "O", "O", "O", "O", "O", "O", "O", "O", "O", "O", "O", "O", "O", "O", "O", "O", "O", "O", "O", "O", "O", "O", "O", "O", "O", "O", "O", "O", "In", "In", "In", "Ga", "Ga", "Ga", "Ga", "Ga", "In", "In", "In", "La", "La", "La", "Y", "Y", "Y", "La", "La", "Y", "Y", "Y", "O", "O", "O", "O", "O", "O", "O", "O", "O", "O", "O", "O", "O", "O", "O", "O", "O", "O", "O", "O", "O", "O", "O", "O", "O", "O", "O", "O", "O", "O", "O", "O", "O", "O", "O", "O", "O", "O", "O", "Sc", "Sc", "Sc", "Sc", "Sc", "Sc", "Sc", "Sc", "Sc", "Sc", "Sc", "Sc", "Sc", "Y", "Y", "Y", "Y", "Y", "Y", "Y", "Y", "Y", "Y", "Y", "Y", "Y"], "cell": [[5.574, 0.0, 0.0], [0.0, 5.574, 0.0], [-0.338552, 0.103488, 47.688144]], "positions": [[0.83991, 1.764669, 47.07528], [1.064564, 1.75983, 7.476804], [0.934219, 1.799525, 15.488142], [3.739676, 1.252029, 8.453877], [3.611249, 1.282081, 16.447128], [1.41659, 4.578576, 47.127341], [1.588104, 4.397234, 7.540474], [1.462298, 4.428317, 15.534903], [4.263216, 3.889433, 8.517548], [4.13415, 3.922501, 16.518044], [0.519951, 0.286967, 2.108781], [0.363767, 0.325556, 10.079691], [0.254146, 0.351196, 18.086502], [2.060448, 2.955095, 1.95314], [1.944366, 2.967607, 9.915196], [1.823291, 3.009595, 17.935203], [0.943363, 1.686204, 4.484096], [0.828663, 1.714997, 12.470994], [0.765369, 1.698556, 20.523008], [3.929959, 1.109595, 3.613736], [3.809105, 1.14315, 11.579427], [3.710711, 1.179889, 19.542871], [1.511413, 4.505688, 4.449781], [1.395565, 4.543745, 12.412101], [1.330412, 4.618337, 20.491096], [4.491898, 3.940818, 3.551124], [4.376007, 3.971899, 11.520534], [4.319199, 3.972111, 19.539859], [4.960777, 5.327803, 5.926208], [4.840903, 5.361339, 13.911836], [3.382264, 2.686405, 6.092636], [3.260304, 2.719288, 14.076331], [3.180032, 2.584319, 22.019431], [-0.005345, -0.007577, -0.01513], [5.45089, 0.037632, 7.997176], [5.328647, 0.065321, 16.002511], [2.66389, 2.824632, 7.997176], [2.540085, 2.861453, 15.996657], [5.517899, 0.014373, 4.014643], [5.389335, 0.056448, 11.995764], [5.257672, 0.094503, 20.038849], [2.719986, 2.814424, 4.023347], [2.602335, 2.843448, 11.995764], [2.499244, 2.883975, 20.001842], [2.815226, 5.332434, 2.021015], [2.684632, 5.359858, 9.987988], [2.561205, 5.401128, 18.003852], [5.448282, 2.476056, 2.109626], [5.310879, 2.535036, 10.033335], [5.188249, 2.553147, 18.010166], [2.647559, 0.293417, 6.017984], [2.520038, 0.327037, 14.00354], [0.015323, 3.119702, 5.97741], [5.467791, 3.151859, 13.958192], [5.33601, 3.208166, 21.903661], [0.737711, 1.825316, 23.403456], [0.748328, 1.807334, 31.342197], [0.746659, 1.804746, 39.243068], [3.533639, 1.195904, 24.47454], [3.535329, 1.186642, 32.408356], [3.530589, 1.176885, 40.294176], [3.899743, 1.146722, 0.526919], [1.359985, 4.601745, 23.395155], [1.361566, 4.594334, 31.342197], [1.367195, 4.595631, 39.247521], [4.127475, 4.005778, 24.493143], [4.148567, 3.973642, 32.408356], [4.156383, 3.959761, 40.285455], [4.543249, 3.78886, 0.528545], [0.384546, 0.424822, 25.919554], [0.378969, 0.413562, 33.851885], [0.369775, 0.404166, 41.737937], [1.721335, 3.211852, 25.934847], [1.730926, 3.200562, 33.851885], [1.726007, 3.192967, 41.733829], [0.759097, 1.805165, 28.455083], [0.748328, 1.807334, 36.361573], [0.733092, 1.799549, 44.224063], [3.548489, 1.202441, 27.364302], [3.535328, 1.186642, 35.295413], [3.510811, 1.168673, 43.180663], [1.362605, 4.596977, 28.450584], [1.361566, 4.594334, 36.361573], [1.335444, 4.572536, 44.240759], [4.147957, 3.983624, 27.37301], [4.148567, 3.973642, 35.295413], [4.126743, 3.971222, 43.148541], [4.554024, 5.382062, 21.920516], [4.519759, 5.370113, 29.890004], [4.517926, 5.367414, 37.805102], [4.484024, 5.329625, 45.653874], [3.168287, 2.582208, 29.8927], [3.16597, 2.580414, 37.805102], [3.189171, 2.56678, 45.665639], [5.240616, 0.113244, 23.933662], [5.235448, 0.103488, 31.875276], [5.232204, 0.098412, 39.768295], [2.433144, 2.899815, 23.965092], [2.448448, 2.890488, 31.875276], [2.450717, 2.885033, 39.767785], [2.823039, 2.789831, -0.045464], [5.242271, 0.110035, 27.906129], [5.235447, 0.103488, 35.828493], [5.216353, 0.088006, 43.69972], [2.449563, 2.896622, 27.912544], [2.448448, 2.890488, 35.828493], [2.446923, 2.886463, 43.702891], [2.5521, 5.375717, 25.928766], [2.53965, 5.366314, 33.851885], [2.528282, 5.356179, 41.725573], [5.133239, 2.588936, 25.917047], [5.144245, 2.579314, 33.851885], [5.148758, 2.571039, 41.735124], [2.361212, 0.420599, 21.972655], [2.356365, 0.416507, 29.896731], [2.357246, 0.414662, 37.805102], [2.339931, 0.420786, 45.641833], [5.329435, 3.203682, 29.892366], [-0.247351, 3.201662, 37.805102], [-0.231253, 3.184714, 45.696797]]}}, "run_times": ["r²SCAN relaxation of a strained layer in the DFT code, 4 runs (20 atoms): 25 to 132 s each on 16 vCPUs (AMD EPYC, Intel Xeon).", "r²SCAN bands and permittivity of a strained layer in the DFT code, 2 runs (20 atoms): 109 to 240 s each on 16 vCPUs (AMD EPYC, Intel Xeon).", "r²SCAN, HSE06, dielectric-dependent hybrid and spin–orbit levels of a strained layer in the DFT code, 2 runs (20 atoms): 239 to 262 s each on 16 vCPUs (AMD EPYC, Intel Xeon).", "r²SCAN relaxation of the superlattice (120 atoms): 172 s on 16 vCPUs (Intel Xeon)."]}